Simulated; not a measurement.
{"material": "amorphous Al₅₆Si₁₆Y₁₆B₁₂ oxide", "family": "silicate glasses and oxynitrides", "design": {"base": "Al", "second": "B", "second_percent": 12, "third": "Si", "third_percent": 16, "fourth": "Y", "fourth_percent": 16, "nitrogen": 0}, "nominal_atomic_percent": {"Al": 21.71, "B": 4.65, "O": 61.24, "Si": 6.2, "Y": 6.2}, "method": "One cell of this glass, which learned potentials quenched from the melt and DFT then relaxed. One cell's values scatter about the glass's. Springs kept the hot anions from pairing. So fast a quench leaves more disorder than a real glass has, and the composition may really crystallise or unmix. VASP then calculated the cells in r²SCAN+rVV10 at one k-point, without spin. A cell counts as relaxed if no force is over 0.15 eV/Å. A learned potential proposes how the ions follow a strain or a field, and directions in which it slides are pinned. That can leave one cell's modulus a fifth too high. The moduli are Voigt's averages, an upper bound. Neighbours are counted within 1.32 times the cation's usual distance to its three nearest anions, and their means are over the cations. The mean bond length averages each kind of bond's median. The formation energy is from the elements' crystals and molecules, whose runs had their own cutoff and k-meshes, with no correction. The electrons' responses are plain r²SCAN's. The spectrum is of independent electrons on a finer mesh, with the empty bands raised by HSE06's shift. Tauc's line is fitted where α is 30,000 to 200,000 per cm, and no gap is given where it ends well below the cells' lowest transitions. The index is at 633 nm, from ε∞ in a finite field, with that spectrum's dispersion.", "check_against_measurements": {"summary": "Against measurements on dense films and bulk glasses of oxides and oxynitrides, this method's mean error, and its root-mean-square error in a change, were: density 1% low and 5% (45 cases); Young's modulus 18% low and 21% (29 cases); index 1% high and 3% (34 cases); dielectric constant κ 3% low and 37% (76 cases); Tauc gap 13% low and 23% (31 cases, and 1 with no value). Over amorphous materials of all sorts, they were 1% high and 2% for 50 bond lengths, and 1% high and 13% for 53 coordination numbers. No formation energy or thermal conductivity was compared.", "properties": {"density": {"bar": "met", "least_change_taken_as_resolved": "12%"}, "Young's modulus": {"bar": "missed, with an error in a change of 21% (23% among films), against a bar of 11% and 64% for predicting no change", "least_change_taken_as_resolved": "26%"}, "refractive index": {"bar": "missed, with an error in a change of 4.1% among films, against a bar of 3.5% and 19% for predicting no change", "least_change_taken_as_resolved": "7%"}, "dielectric constant κ": {"bar": "missed, with an error in a change of 37% (45% among films), against a bar of 15% and 90% for predicting no change", "least_change_taken_as_resolved": "45%"}, "Tauc gap": {"bar": "missed, with an error in a change of 23%, against a bar of 9% and 39% for predicting no change", "least_change_taken_as_resolved": "26%"}, "mean bond length": {"bar": "missed, with an error in a change of 2.7% among films, against a bar of 2% and 22% for predicting no change", "least_change_taken_as_resolved": "4%"}, "mean coordination number": {"bar": "missed, with an error in a change of 13% (15% among films), against a bar of 10% and 69% for predicting no change", "least_change_taken_as_resolved": "17%"}}}, "atoms_in_the_cell": {"Al": 22, "B": 5, "O": 63, "Si": 6, "Y": 7}, "density_g_per_cm3": 3.421, "youngs_modulus_gpa": 124.939, "mean_coordination": 4.525, "mean_bond_length_angstrom": 1.855, "formation_energy_ev_per_atom": -3.214, "bulk_modulus_gpa": 89.743, "shear_modulus_gpa": 49.267, "failures": [], "structure_from_the_learned_potential": {"cubic_cell_side_angstrom": 10.591, "positions_angstrom": {"Al": [[10.03, 2.08, 2.741], [1.092, 8.376, 4.384], [2.586, 9.252, 10.22], [0.591, 4.937, 1.875], [4.124, 7.786, 8.296], [7.118, 7.504, 6.974], [9.369, 0.051, 0.725], [8.486, 4.098, 0.896], [6.454, 2.027, 7.229], [0.784, 1.396, 5.94], [1.474, 1.484, 0.392], [6.652, 5.925, 9.401], [5.918, 9.078, 3.526], [5.625, 8.255, 0.42], [9.271, 6.099, 9.244], [10.325, 4.339, 6.91], [5.94, 5.332, 1.651], [10.45, 1.752, 8.66], [2.282, 9.772, 7.14], [5.329, 2.867, 10.179], [5.446, 10.038, 6.987], [3.411, 3.818, 1.952]], "B": [[3.64, 1.141, 1.261], [1.918, 0.362, 3.146], [9.217, 2.97, 4.765], [6.202, 3.905, 5.134], [7.805, 2.059, 9.762]], "O": [[8.95, 2.513, 9.122], [5.695, 4.485, 9.289], [7.976, 0.498, 10.197], [2.805, 0.241, 0.299], [4.028, 2.642, 8.842], [1.68, 8.115, 0.651], [10.204, 2.0, 4.674], [0.01, 0.766, 10.283], [0.333, 2.728, 7.084], [10.141, 3.508, 1.361], [9.028, 3.955, 5.697], [8.471, 9.521, 8.144], [4.117, 5.584, 5.527], [4.772, 5.874, 2.885], [1.756, 9.502, 3.183], [0.592, 5.631, 6.105], [8.241, 7.156, 5.61], [7.882, 1.166, 6.717], [1.845, 9.097, 8.676], [6.503, 5.268, 4.776], [5.171, 7.786, 4.502], [8.181, 5.27, 10.254], [2.329, 0.957, 7.126], [8.826, 0.937, 2.126], [2.318, 5.191, 1.697], [5.763, 0.216, 3.731], [2.843, 2.448, 1.002], [5.0, 1.375, 0.903], [10.035, 7.791, 4.026], [5.026, 3.908, 1.177], [2.781, 3.444, 6.801], [4.153, 8.417, 9.99], [7.606, 8.621, 3.464], [6.641, 9.028, 6.306], [7.59, 5.008, 2.164], [5.139, 1.087, 6.499], [2.122, 7.0, 4.019], [7.158, 8.673, 10.342], [10.355, 6.384, 1.353], [10.312, 7.453, 9.6], [0.927, 1.151, 2.263], [2.987, 6.472, 8.149], [3.239, 3.385, 3.633], [10.369, 0.432, 7.255], [8.568, 3.062, 3.565], [1.521, 2.288, 9.231], [7.443, 2.729, 0.463], [3.305, 0.684, 2.621], [10.406, 5.139, 8.436], [6.156, 3.643, 6.491], [9.783, 9.018, 1.06], [1.892, 0.842, 4.598], [7.944, 6.623, 8.254], [9.129, 9.755, 5.461], [5.925, 2.982, 4.203], [5.863, 6.517, 0.351], [1.306, 8.759, 6.099], [5.624, 6.893, 7.953], [6.58, 2.107, 9.001], [0.226, 4.704, 3.557], [5.061, 8.674, 1.991], [3.936, 9.126, 7.116], [5.928, 10.174, 8.656]], "Si": [[8.669, 8.442, 4.64], [0.054, 7.785, 0.581], [2.659, 2.352, 8.029], [5.136, 6.198, 4.46], [7.341, 9.865, 9.299], [8.848, 10.497, 6.866]], "Y": [[2.11, 4.926, 4.744], [6.746, 1.715, 2.486], [4.078, 1.579, 4.565], [3.115, 7.496, 2.28], [4.371, 4.762, 7.61], [8.866, 5.577, 3.995], [1.001, 7.083, 7.716]]}}, "structure_relaxed_by_dft": {"cubic_cell_side_angstrom": 10.59, "positions_angstrom": {"Al": [[10.038, 2.095, 2.745], [1.099, 8.361, 4.381], [2.579, 9.248, 10.222], [0.603, 4.929, 1.865], [4.107, 7.772, 8.295], [7.103, 7.485, 6.958], [9.367, 0.055, 0.735], [8.483, 4.103, 0.898], [6.456, 2.034, 7.221], [0.784, 1.399, 5.936], [1.474, 1.482, 0.392], [6.649, 5.931, 9.397], [5.912, 9.076, 3.514], [5.616, 8.251, 0.414], [9.262, 6.103, 9.247], [10.309, 4.335, 6.919], [5.939, 5.332, 1.651], [10.455, 1.747, 8.656], [2.283, 9.76, 7.137], [5.34, 2.872, 10.173], [5.438, 10.033, 6.997], [3.412, 3.825, 1.935]], "B": [[3.643, 1.141, 1.259], [1.919, 0.365, 3.15], [9.206, 2.962, 4.775], [6.208, 3.912, 5.131], [7.804, 2.057, 9.764]], "O": [[8.957, 2.503, 9.122], [5.705, 4.484, 9.284], [7.957, 0.506, 10.226], [2.807, 0.238, 0.298], [4.029, 2.646, 8.844], [1.671, 8.12, 0.66], [10.202, 1.996, 4.677], [0.011, 0.76, 10.28], [0.351, 2.736, 7.083], [10.135, 3.512, 1.354], [9.02, 3.952, 5.707], [8.476, 9.567, 8.161], [4.128, 5.572, 5.527], [4.779, 5.874, 2.886], [1.748, 9.506, 3.194], [0.568, 5.629, 6.1], [8.235, 7.154, 5.602], [7.885, 1.191, 6.683], [1.845, 9.086, 8.675], [6.516, 5.276, 4.773], [5.181, 7.791, 4.51], [8.172, 5.275, 10.256], [2.331, 0.943, 7.139], [8.832, 0.947, 2.134], [2.324, 5.194, 1.645], [5.763, 0.215, 3.731], [2.839, 2.451, 0.998], [5.007, 1.38, 0.899], [10.039, 7.786, 4.023], [5.022, 3.915, 1.163], [2.796, 3.426, 6.78], [4.139, 8.399, 9.987], [7.602, 8.618, 3.454], [6.65, 9.032, 6.333], [7.589, 5.016, 2.166], [5.14, 1.084, 6.503], [2.126, 6.98, 4.007], [7.152, 8.667, 10.338], [10.355, 6.381, 1.374], [10.304, 7.456, 9.612], [0.926, 1.156, 2.26], [2.971, 6.457, 8.146], [3.252, 3.402, 3.619], [10.368, 0.441, 7.247], [8.571, 3.07, 3.565], [1.524, 2.285, 9.23], [7.433, 2.744, 0.461], [3.307, 0.691, 2.623], [10.399, 5.139, 8.443], [6.151, 3.646, 6.489], [9.768, 9.018, 1.079], [1.9, 0.859, 4.606], [7.943, 6.63, 8.247], [9.127, 9.751, 5.461], [5.935, 2.988, 4.194], [5.861, 6.514, 0.351], [1.309, 8.748, 6.093], [5.615, 6.889, 7.955], [6.583, 2.106, 8.991], [0.252, 4.668, 3.549], [5.051, 8.666, 1.989], [3.936, 9.113, 7.117], [5.915, 10.183, 8.664]], "Si": [[8.668, 8.442, 4.631], [0.044, 7.785, 0.597], [2.663, 2.344, 8.024], [5.143, 6.201, 4.462], [7.332, 9.875, 9.308], [8.84, 10.511, 6.858]], "Y": [[2.116, 4.904, 4.773], [6.755, 1.713, 2.488], [4.091, 1.589, 4.562], [3.115, 7.469, 2.263], [4.365, 4.758, 7.621], [8.884, 5.577, 3.993], [0.984, 7.08, 7.715]]}}, "run_times": ["melt and quench on the learned potential PET-MAD-S 1.6 (with VASP's single points, to correct its pressure), 6 runs (98 to 103 atoms): 5,995 to 6,927 s each on 4 vCPUs (AMD EPYC).", "r²SCAN+rVV10 relaxation in VASP, 6 runs (98 to 103 atoms): 223 to 673 s each on 16 vCPUs (AMD EPYC).", "r²SCAN response to a field in VASP, 4 runs (98 atoms): 747 to 1,406 s each on 16 vCPUs (AMD EPYC).", "r²SCAN+rVV10 force constants in VASP, 4 runs (98 atoms): 347 to 778 s each on 16 vCPUs (AMD EPYC, Intel Xeon).", "r²SCAN+rVV10 elastic constants in VASP, 6 runs (98 to 103 atoms): 492 to 1,066 s each on 16 vCPUs (AMD EPYC, Intel Xeon).", "HSE06 levels in VASP, 4 runs (98 atoms): 121 to 234 s each on 16 vCPUs (AMD EPYC).", "r²SCAN optical spectrum in VASP, 4 runs (98 atoms): 351 to 839 s each on 16 vCPUs (AMD EPYC, Intel Xeon)."]}